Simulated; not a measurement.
{"formula": "Tl2ReI2Br4", "space_group": "C2/m", "property": "relaxed structure and formation energy", "method": {"name": "r²SCAN+rVV10", "program": "our DFT code"}, "notes": ["A learned potential took the relaxation's first steps, and DFT finished it. No distortion of lower symmetry was looked for, except any that an order of spins or orbitals brings, so the crystal may be unstable against one.", "The values with spin–orbit coupling rest on a further run, with no atom moved and the spins started along c. All the others leave it out. In our tests on six compounds, our DFT code and VASP differed by 0.01 eV per atom on average in the coupling's effect on the formation energy.", "The hull is built from a list of measured and predicted phases of these elements, in the same method. Most of those were relaxed by a learned potential and then loosely by DFT, which in a few left the potential's cell as it was.", "In our tests the cohesive energies of 22 transition metals missed by 0.4 eV per atom on average, and a compound carries its elements' errors in proportion.", "Without spin–orbit coupling, which lowers free atoms of Tl, Pb, Bi and Po, the cohesive energy is too high.", "A label such as Br1 counts that element's sites, in the structure's order.", "The crystal's structure is within 0.1 Å of space group I4/m.", "Our list of phases has no other structure of this formula, so none was compared.", "Its gap is called direct or indirect in the zone of the magnetic cell, which is twice as large as the crystal's primitive cell and folds its bands.", "Without a U, the gap in r²SCAN+rVV10 of a compound with moments on an open d shell can be several times too narrow.", "With spin–orbit coupling a gap in r²SCAN+rVV10 is usually too narrow, so it needn't be nearer the real one than the gap without.", "The magnetic orders were compared without spin–orbit coupling, which is strong on Re, and can change which is lowest.", "r²SCAN+rVV10 can choose the wrong magnetic order, or give one to a crystal that really has none."], "structure": {"cell": {"a": 10.194, "b": 11.176, "c": 7.198, "beta": 135.12}, "sites": [["Tl", "4h", 0, 0.2496, 0.5], ["Re", "2a", 0, 0, 0], ["I", "4g", 0, 0.2443, 0], ["Br", "4i", 0.1901, 0, 0.4834], ["Br", "4i", 0.2927, 0, 0.1037]], "relaxed_in": "r²SCAN+rVV10", "before_relaxation": {"source": "a calculated one from the Alexandria database", "space_group": "C2/m", "cell": {"a": 13.456, "b": 7.516, "c": 7.642, "beta": 123.52}, "sites": [["Tl", "4i", 0.2512, 0, 0.7947], ["Re", "2a", 0, 0, 0], ["I", "4i", 0.2394, 0, 0.308], ["Br", "8j", 0.0341, 0.2373, 0.8032]]}}, "values": {"formation_energy_eV_per_atom": -0.607, "energy_above_hull_meV_per_atom": 1, "cohesive_energy_eV_per_atom": 3.0, "band_gap_eV": 1.44, "gap_is_direct": false, "least_direct_gap_eV": 1.62, "density_g_per_cm3": 6.71, "volume_Å3_per_atom": 32.14, "magnetic_order": "antiferromagnetic", "kind_of_order_is_decided_in_this_method": true, "net_moment_μB_per_formula_unit": 0.0, "formation_energy_with_spin_orbit_eV_per_atom": -0.556, "band_gap_with_spin_orbit_eV": 1.27, "dimensions_of_bonding": 3, "is_polar": false, "nearest_neighbours_Å": {"Re–Br": 2.51, "Re–I": 2.73, "Tl–Br": 3.45}, "neighbours": {"Tl": "4 Br at 3.45 Å and 4 I at 3.60 Å", "Re": "4 Br at 2.51 Å and 2 I at 2.73 Å [ReBr₄I₂ octahedron]", "I": "1 Re at 2.73 Å and 4 Tl at 3.60 Å", "Br1": "1 Re at 2.51 Å and 2 Tl at 3.45 Å", "Br2": "1 Re at 2.51 Å and 2 Tl at 3.45 Å"}, "lowest_mixture_of_other_formulas": [{"formula": "Tl2ReBr6", "space_group": "Fm-3m", "share_of_atoms": 0.667, "formation_energy_eV_per_atom": -0.724, "structure_is_from": "our own calculations"}, {"formula": "Tl2ReI6", "space_group": "P2_1/c", "share_of_atoms": 0.333, "formation_energy_eV_per_atom": -0.375, "structure_is_from": "our own calculations"}], "energy_above_that_mixture_meV_per_atom": 1}, "notes_on_the_results": {"notes": ["Through its 4 I and 4 Br, Tl shares edges with 6 Tl and 4 Re, and corners with 4 Tl. Through its 2 I and 4 Br, Re shares edges with 8 Tl.", "The formation energy is relative to hcp Tl, hcp Re, solid I₂ and solid Br₂."], "on_the_method": {"known_error": "On compounds with a large volume per atom in our tests, it missed measured formation enthalpies by 0.06 eV per atom and volumes by 1.7% on average. Its competing phases and elements may have used any of our builds. Put on one zero, their energies agreed within 0.13 meV per atom in nine of ten, but about one magnetic run in fifty ended in another state."}}, "run_times": {"relaxation_and_ground_state": ["The learned potential PET-MAD, first guess at the structure, which DFT may not use (9 atoms): 11 s on 4 vCPUs (Intel Xeon).", "Our DFT code, r²SCAN+rVV10 single point, 5 runs (9 atoms): from 9 s (36 k-points, light settings) to 20 s (36 k-points, spin-polarised) on 4 vCPUs (Intel Xeon), summing to 78 s.", "Our DFT code, r²SCAN+rVV10 single point, 11 runs (spin-polarised, light settings): from 7 s (18 atoms, 24 k-points) to 25 s (18 atoms, 60 k-points) on 16 vCPUs (Intel Xeon), summing to 2.5 min.", "Our DFT code, r²SCAN+rVV10 relaxation, 7 runs (spin-polarised): from 12 s (9 atoms, 5×5×5 k-mesh, 2 steps) to 1.8 min (18 atoms, 64 k-points, 11 steps) on 16 vCPUs, summing to 4.5 min.", "Our DFT code, r²SCAN+rVV10 single point with band energies, 3 runs (18 atoms, spin-polarised): from 10 s (12 k-points, bands at 12 k-points) to 68 s (64 k-points, bands at 72 k-points) on 16 vCPUs, summing to 2.1 min.", "Our DFT code, r²SCAN+rVV10+SOC single point with band energies, 2 runs (18 atoms, 12 k-points): 46 s (with a search for the band edges over many further k-points) and 57 s (bands at 12 k-points) on 16 vCPUs (Intel Xeon).", "Together these used 3.0 vCPU-hours."]}}